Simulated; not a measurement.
{"formula": "KAmO2(CO3)", "space_group": "P6_3/mmc", "property": "orbital make-up of the electronic states", "method": {"name": "r²SCAN, with Löwdin's projections of the states", "program": "our DFT code", "known_error": "In our tests on 61 crystals, our DFT code and VASP agreed within 0.05 eV on a centre and 1 point on a share nine times in ten, but another choice of orbitals often changes a share by 10 to 60% of itself, and typically moves a centre by 0.1 eV, or by 0.3 for an early metal's d and 0.7 for a metal's p."}, "notes": ["Our DFT code projects the states on free atoms' orbitals, made orthogonal by Löwdin's method, and our own script averages over energy, so counts and shares are approximate.", "A shell's centre is the mean energy of the middle 80% of its filled states, over all its element's atoms, and its marks are the means around their 10% and 90% points. Its count includes its share of the bonds, so a formally empty shell has one too.", "What a shell has below the lowest energy that is counted, as in the 2s bands of N, O and F, is left out, so its count can be short.", "Energies are from the valence-band top, and states are counted down to −12 eV, or −17 for K 3p. A shell may have gaps between its marks, so its centre is a mean and needn't be a level. Weight in a distant band can pull a mark far out, and the centre too.", "In reality the 5f states of Am are much changed by spin–orbit coupling and by correlation, which are left out, so their figures are only a rough guide.", "The shares of the highest filled and the lowest empty state are means over any states that are degenerate with them. Those within 0.3 eV can differ, since a flatter band nearby can outweigh that state.", "The rest of the states lies in shells that aren't named, such as most elements' outer s, or in no orbital, as between the atoms. Most metals' empty p shells aren't projected on, so their neighbours' counts and shares take in part of that weight.", "The d shell of Am is wide enough to take in part of the neighbours' states, so its weight in the filled states can be too high.", "The remaining notes are on the crystal's structure and ground state.", "Nearly all the compounds of Am from which the hull is built are copies of like elements' compounds, so a missing competing phase is likelier than usual.", "A partly filled 5f shell has several states in r²SCAN, and a calculation can end in one that is up to 0.1 eV per atom above the lowest, with another gap and another ranking of the magnetic orders. In our tests against measurement, r²SCAN bound trivalent americium too weakly, by about 0.8 eV for each Am atom, and tetravalent by 0.4. So it can make americium divalent where it really isn't.", "r²SCAN puts the filled 5f levels of americium too high and the empty ones too low, so the real gap may be much wider than r²SCAN's, as it was by 1.5 to 2 eV in our tests of three dioxides.", "The ground state's two gaps alone don't show whether spin–orbit coupling has inverted the bands.", "r²SCAN can choose the wrong magnetic order, or give one to a crystal that really has none."], "caution": "The crystal's structure or ground state is in some doubt; see the notes after the results.", "structure": {"cell": {"a": 5.13, "c": 9.795}, "sites": [["K", "2a", 0, 0, 0], ["Am", "2c", "1/3", "2/3", 0.25], ["C", "2d", "1/3", "2/3", 0.75], ["O", "4f", "1/3", "2/3", 0.0666], ["O", "6h", 0.8113, 0.6226, 0.25]], "relaxed_in": "r²SCAN", "starting_structure": "a guess, made by putting other elements into another crystal's structure, with its cell estimated from like compounds, by learned potentials and a fit to DFT's volumes"}, "values": {"filled_shells": {"K 3p": {"electrons_per_atom": 6.0, "centre_eV": -13.69, "lower_mark_eV": -13.8, "upper_mark_eV": -13.6}, "Am 6d": {"electrons_per_atom": 1.4, "centre_eV": -5.41, "lower_mark_eV": -8.4, "upper_mark_eV": -3.9}, "Am 5f": {"electrons_per_atom": 6.1, "centre_eV": -2.28, "lower_mark_eV": -4.6, "upper_mark_eV": -0.6}, "C 2p": {"electrons_per_atom": 1.4, "centre_eV": -8.11, "lower_mark_eV": -8.6, "upper_mark_eV": -7.6}, "O 2p": {"electrons_per_atom": 4.5, "centre_eV": -4.97, "lower_mark_eV": -8.6, "upper_mark_eV": -3.4}}, "shares_within_0.3_eV_of_the_valence_band_top_percent": {"Am 5f": 74, "O 2p": 24, "Am 6d": 1, "the rest": 2}, "shares_within_0.3_eV_of_the_conduction_band_bottom_percent": {"Am 5f": 66, "O 2p": 30, "the rest": 3}, "shares_of_the_highest_filled_state_percent": {"Am 5f": 68, "O 2p": 31, "the rest": 2}, "shares_of_the_lowest_empty_state_percent": {"Am 5f": 67, "O 2p": 28, "the rest": 4}}, "ground_state": {"method": "r²SCAN", "program": "our DFT code", "energy_above_hull_meV_per_atom": 20, "magnetic_order": "antiferromagnetic", "kind_of_order_is_decided_in_this_method": false}, "notes_on_the_results": {"notes": ["The highest energy at which K 3p holds most of the states is −13.56 eV, and the next band begins 2.90 eV above that.", "The remaining notes are on the crystal's structure and ground state.", "The ground state's moments on americium are the spins alone, without the orbital moments that spin–orbit coupling brings. The real moments on americium, and their order, may be quite different, or they may vanish.", "The magnetic order is undecided, since the lowest states are too close to rank with confidence.", "The gap depends on the order: in r²SCAN and on the same k-points, another state, with a net moment of 4.0 μB per formula unit, has a gap that is 0.13 eV narrower.", "A distortion to a lower symmetry strains the crystal by up to 0.8% and shifts atoms by up to 0.02 Å, which is averaged out in the structure that is given."]}, "run_times": {"this_property": ["Our DFT code, r²SCAN single point with density of states (32 atoms, 144 k-points, 847-point k-mesh for the density of states, spin-polarised): 25 min on 16 vCPUs (Intel Xeon)."]}}